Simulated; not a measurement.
{"formula": "SrZnPuO5", "space_group": "C2/c", "property": "magnetic ground state among collinear orders", "method": {"name": "r²SCAN+U (U = 1 eV on Pu)", "program": "dft", "known_error": "Our tests don't give its error for the magnetic order of a compound of Np or Pu, and it can choose the wrong order, or give one to a crystal that really has none."}, "notes": ["The moments are spins alone, and a site's is that within a sphere whose radius is about 0.4 of its atom's shortest bond.", "A label such as O1 counts that element's sites, in the structure's order.", "The values with spin–orbit coupling rest on a further run, with no atom moved and the spins started along c. All the others leave it out. A small change in an actinide's spin doesn't show that the coupling matters little.", "The moments on plutonium are the spins alone, without the orbital moment, which opposes the spin and is usually as large or larger. The real moments on plutonium, and their order, may be quite different, or they may vanish.", "With spin–orbit coupling a gap in r²SCAN+U is usually too narrow, so it needn't be nearer the real one than the gap without."], "caution": "Some of these results are doubtful; see the notes after them.", "structure": {"cell": {"a": 7.109, "b": 9.568, "c": 7.982, "beta": 115.97}, "sites": [["Sr", "4e", 0, 0.3257, 0.25], ["Zn", "4e", 0, 0.6941, 0.25], ["Pu", "4a", 0, 0, 0], ["O", "4e", 0, 0.0701, 0.25], ["O", "8f", 0.0987, 0.2041, 0.596], ["O", "8f", 0.2009, 0.4506, 0.9039]], "relaxed_in": "r²SCAN+U (U = 1 eV on Pu)", "starting_structure": "a calculated one from the Alexandria database"}, "values": {"magnetic_order": "antiferromagnetic", "kind_of_order_is_decided_in_this_method": true, "net_moment_μB_per_formula_unit": 0.0, "site_moments_μB": {"Pu": [2.07, -2.07], "O1": [0.07, -0.07], "O2": [0.08, -0.08], "O3": [0.12, -0.12]}, "with_spin_orbit": {"sizes_of_spin_moments_μB": {"Pu": 1.87}}, "without_it_on_the_same_k_points": {"sizes_of_spin_moments_μB": {"Pu": 2.07}}, "list_of_orders": [{"order": "the ground state's order (spins opposed in none of the Pu–Pu pairs at 3.99 Å and half at 5.96 Å)", "energy_meV_per_magnetic_atom": -2.9}, {"order": "spins opposed in none of the Pu–Pu pairs at 3.99 Å and all at 5.96 Å", "energy_meV_per_magnetic_atom": -0.4}, {"order": "parallel spins", "energy_meV_per_magnetic_atom": 0}, {"order": "spins opposed in half of the Pu–Pu pairs at 3.99 Å and all at 5.96 Å", "energy_meV_per_magnetic_atom": 6.1}, {"order": "spins opposed in all of the Pu–Pu pairs at 3.99 Å and none at 5.96 Å", "energy_meV_per_magnetic_atom": 11.2}]}, "ground_state": {"method": "r²SCAN+U", "program": "dft", "energy_above_hull_meV_per_atom": 82}, "notes_on_the_results": {"notes": ["By their coarse meshes of k-points, the list's energies can be several meV off.", "Spins are parallel out to 3.99 Å, and opposed in half of the Pu–Pu pairs at 5.96 Å and in half at 6.25 Å. The spins form alternating (110) layers, 5.3 Å apart. The pairs that O bridges at over 140° are Pu–O–Pu at 3.99 Å (143°), all parallel.", "This is the lowest state found from nine collinear starts. The list's distances and energies, per Pu, are from rougher runs with fewer k-points, on the structure relaxed from parallel spins. With the full k-points, and relaxed only where that promised a gain, this state lies 2.9 meV per Pu below parallel spins. Relaxing this order promised next to no gain, so its structure is the one to which the parallel start relaxed. The list leaves out further states, from +6.1 up.", "The electrons with a U may settle in several states, and this is the lowest that a search found in this cell.", "The ground state's band edges weren't searched for again with spin–orbit coupling, so its gap with that may be too wide."]}}